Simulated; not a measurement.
{"material": "amorphous Hf₀.₆Nb₀.₄O₂.₂ on SiGe₃", "family": "amorphous insulators on silicon, germanium and other cubic channels", "design": {"channel": "SiGe3", "host": "Hf", "guest": "Nb", "share": 0.4, "nitrogen": 0}, "what": "one periodic stack of amorphous Hf₀.₆Nb₀.₄O₂.₂ and SiGe₃(001), with two interfaces", "formula": "Hf21Nb14Ge64O93Si24", "method": "A stack is periodic, with two abrupt interfaces on SiGe₃(001), and has no native oxide, interlayer, hydrogen or fixed charge. The insulator has just enough extra anions to take the electrons of the faces' cut bonds. The channel is an unstrained, ordered cell of eight atoms, and not a random alloy. The insulator was melted and quenched between the faces by the learned potential PET-MAD, with every mass set to 25 u, under restraints that keep the channel whole, its back bonds free of anions, the anions apart and the film unpolarised. Then r²SCAN relaxed it for up to about eight steps at one k-point, with the channel's inner planes held, and lined up the two sides by the potentials at their atoms. The insulator's edges are medians over 6 cells of the glass alone, which PET-MAD quenched and r²SCAN relaxed. They are from PBE0 with 1/ε∞ of exact exchange, in one snapshot of PET-MAD's zero-point and 300 K vibrations. The channel's edges are HSE06's at r²SCAN's lattice, with the valence edge raised as spin–orbit coupling raises r²SCAN's. The code is our DFT code, but for the channel's lattice and spin–orbit shift and the glass's ε∞, which are VASP's.", "check_against_measurements": {"summary": "This method failed its check, against internal photoemission from one group on 12 channels and photoemission from seven groups on silicon. Between channels, a change in the insulator's conduction edge over the channel's valence edge was 0.68 eV off (root mean square), where 0.5 was allowed and predicting no change gives 0.70. A change of insulator was 0.69 eV off for electrons, against 0.64, and 0.87 for holes, against 0.92. Without silica, both were about twice as far off as predicting no change. Against internal photoemission, the conduction edges of insulators other than silica lay 0.5 eV too low on silicon, on average, and 0.5 eV too high on germanium. Barriers for holes were 0.7 eV too high on average, and Al₂O₃'s and HfO₂'s on silicon 0.9 to 2.3 eV too high. Nine of the alloy channels weren't compared, SiGe among them. The channel's gap, which the barrier for electrons subtracts, is unchecked, as are the density, the permittivity and the bonds.", "properties": {}}, "caveats": ["The potential feels no long-range field, and it sets where the ions near the interface end up, and so the interface's dipole. Melting eight pairs again in r²SCAN moved their mean barriers by up to 0.7 eV, and the standard errors leave that out.", "A stack has a gap if r²SCAN gives it over 0.3 eV at its one k-point. The others are averaged in, and the mean is unsound if they are the majority.", "By our own rule, a cell is partly crystallised if its cations' strongest Bragg peak is over half a perfect crystal's. Glassy ones have 0.15 to 0.4 of it, and some lie between.", "The hybrid's gaps of these glasses can miss those of real films by about 2 eV either way. Silica's is 9.9 eV against a measured 8.9 (Afanas'ev and Stesmans, 2000)."], "this_stack": {"electron_barrier_ev": 1.27, "hole_barrier_ev": 3.426, "r2scan_gap_at_one_k_point_ev": 1.033}, "mean_of_all_stacks": {"electron_barrier_ev": 1.458, "hole_barrier_ev": 3.238, "percent_with_a_gap": 100.0}, "partly_crystallised": false, "strongest_bragg_peak_of_the_cations": 0.219, "mean_atom_of_the_channel_faces": {"bonds_to_insulator_anions": 2.062, "bonds_to_insulator_cations": 0.0, "bonds_along_the_face": 0.0, "share_with_under_four_bonds": 0.0}, "largest_force_left_ev_angstrom": 0.554, "quench_ps": 14.1, "structure_from_learned_potential": {"lattice_angstrom": [[11.229, 0.0, 0.0], [0.0, 11.229, 0.0], [0.0, 0.0, 31.268]], "sites_fractional": [["Ge", 0.0218, 0.0278, 0.4453], ["Ge", 0.2291, 0.24, 0.445], ["Ge", 0.9956, 0.5025, 0.4466], ["Ge", 0.2752, 0.7807, 0.4524], ["Ge", 0.4834, 0.985, 0.4369], ["Ge", 0.7904, 0.2876, 0.4569], ["Ge", 0.5214, 0.5363, 0.4457], ["Ge", 0.7304, 0.748, 0.4499], ["Ge", 0.3679, 0.13, 0.3995], ["Ge", 0.372, 0.635, 0.403], ["Ge", 0.8725, 0.1366, 0.405], ["Ge", 0.8705, 0.6333, 0.4046], ["Si", 0.1277, 0.3862, 0.402], ["Si", 0.1316, 0.8807, 0.4048], ["Si", 0.6354, 0.3818, 0.4089], ["Si", 0.6302, 0.8769, 0.3992], ["Si", 0.2477, 0.9995, 0.358], ["Si", 0.2529, 0.5042, 0.3595], ["Si", 0.7535, 0.0055, 0.3598], ["Si", 0.7507, 0.5014, 0.3608], ["Ge", 0.0031, 0.2561, 0.3594], ["Ge", 0.0038, 0.7547, 0.3612], ["Ge", 0.5079, 0.2576, 0.3617], ["Ge", 0.5026, 0.7529, 0.3576], ["Ge", 0.1264, 0.1236, 0.3142], ["Ge", 0.3736, 0.3764, 0.3142], ["Ge", 0.1264, 0.6236, 0.3142], ["Ge", 0.3736, 0.8764, 0.3142], ["Ge", 0.6264, 0.1236, 0.3142], ["Ge", 0.8736, 0.3764, 0.3142], ["Ge", 0.6264, 0.6236, 0.3142], ["Ge", 0.8736, 0.8764, 0.3142], ["Ge", 0.0014, 0.9986, 0.2683], ["Ge", 0.2486, 0.2514, 0.2683], ["Ge", 0.0014, 0.4986, 0.2683], ["Ge", 0.2486, 0.7514, 0.2683], ["Ge", 0.5014, 0.9986, 0.2683], ["Ge", 0.7486, 0.2514, 0.2683], ["Ge", 0.5014, 0.4986, 0.2683], ["Ge", 0.7486, 0.7514, 0.2683], ["Ge", 0.3736, 0.1236, 0.2235], ["Ge", 0.3736, 0.6236, 0.2235], ["Ge", 0.8736, 0.1236, 0.2235], ["Ge", 0.8736, 0.6236, 0.2235], ["Si", 0.1264, 0.3764, 0.2234], ["Si", 0.1264, 0.8764, 0.2234], ["Si", 0.6264, 0.3764, 0.2234], ["Si", 0.6264, 0.8764, 0.2234], ["Si", 0.2486, 0.9986, 0.1796], ["Si", 0.2486, 0.4986, 0.1796], ["Si", 0.7486, 0.9986, 0.1796], ["Si", 0.7486, 0.4986, 0.1796], ["Ge", 0.0014, 0.2514, 0.1796], ["Ge", 0.0014, 0.7514, 0.1796], ["Ge", 0.5014, 0.2514, 0.1796], ["Ge", 0.5014, 0.7514, 0.1796], ["Ge", 0.1264, 0.1236, 0.1347], ["Ge", 0.3736, 0.3764, 0.1347], ["Ge", 0.1264, 0.6236, 0.1347], ["Ge", 0.3736, 0.8764, 0.1347], ["Ge", 0.6264, 0.1236, 0.1347], ["Ge", 0.8736, 0.3764, 0.1347], ["Ge", 0.6264, 0.6236, 0.1347], ["Ge", 0.8736, 0.8764, 0.1347], ["Ge", 0.0136, 0.9878, 0.0893], ["Ge", 0.2512, 0.2476, 0.0872], ["Ge", 0.0008, 0.5023, 0.0879], ["Ge", 0.2499, 0.7487, 0.0871], ["Ge", 0.5039, 0.9978, 0.086], ["Ge", 0.7519, 0.245, 0.0881], ["Ge", 0.5115, 0.4944, 0.0877], ["Ge", 0.7487, 0.7493, 0.0861], ["Ge", 0.3669, 0.1109, 0.0403], ["Ge", 0.3851, 0.6231, 0.0455], ["Ge", 0.8838, 0.11, 0.0483], ["Ge", 0.8508, 0.5969, 0.0422], ["Si", 0.1376, 0.3862, 0.0441], ["Si", 0.1268, 0.8658, 0.0385], ["Si", 0.6317, 0.3658, 0.0405], ["Si", 0.6331, 0.8825, 0.038], ["Si", 0.2729, 0.9641, 0.9932], ["Si", 0.2821, 0.4885, 0.0009], ["Si", 0.7884, 0.9818, 0.9971], ["Si", 0.7609, 0.4151, 0.9826], ["Ge", 0.0079, 0.2487, 0.0067], ["Ge", 0.9649, 0.7472, 0.0009], ["Ge", 0.4737, 0.2617, 0.9984], ["Ge", 0.4878, 0.7618, 0.9955], ["Nb", 0.3953, 0.0049, 0.7592], ["O", 0.8683, 0.8735, 0.8593], ["O", 0.4386, 0.5103, 0.4928], ["Hf", 0.5759, 0.3, 0.8961], ["O", 0.1329, 0.334, 0.6488], ["O", 0.3012, 0.0388, 0.7094], ["O", 0.9358, 0.4471, 0.6596], ["O", 0.532, 0.2932, 0.535], ["O", 0.6797, 0.1133, 0.798], ["O", 0.6346, 0.2326, 0.6326], ["O", 0.4461, 0.2737, 0.8566], ["O", 0.7263, 0.4954, 0.7132], ["Nb", 0.5157, 0.8643, 0.8673], ["Nb", 0.0871, 0.6302, 0.7845], ["Nb", 0.0237, 0.203, 0.7781], ["Nb", 0.7374, 0.4251, 0.7663], ["O", 0.2587, 0.5701, 0.9583], ["O", 0.9695, 0.8632, 0.6902], ["O", 0.5478, 0.9604, 0.7404], ["Hf", 0.7574, 0.7492, 0.829], ["Hf", 0.4306, 0.3042, 0.7451], ["O", 0.5181, 0.6883, 0.9441], ["O", 0.9731, 0.5833, 0.7318], ["O", 0.1816, 0.9882, 0.8589], ["O", 0.8058, 0.7976, 0.7713], ["O", 0.7065, 0.7257, 0.6934], ["O", 0.5232, 0.9739, 0.6533], ["O", 0.2523, 0.6745, 0.7933], ["O", 0.7525, 0.0407, 0.5508], ["O", 0.6005, 0.344, 0.7761], ["O", 0.8635, 0.1771, 0.6384], ["O", 0.4153, 0.9304, 0.8231], ["O", 0.3537, 0.1858, 0.6354], ["Hf", 0.3628, 0.5929, 0.9086], ["O", 0.1999, 0.2191, 0.8878], ["O", 0.9494, 0.0086, 0.5885], ["O", 0.5009, 0.2232, 0.9449], ["O", 0.7671, 0.9115, 0.6383], ["O", 0.9635, 0.9817, 0.4944], ["Hf", 0.8742, 0.906, 0.5385], ["O", 0.1257, 0.1345, 0.4636], ["O", 0.903, 0.3919, 0.4701], ["O", 0.3664, 0.8598, 0.9798], ["O", 0.2261, 0.0333, 0.9507], ["O", 0.7118, 0.3259, 0.944], ["O", 0.5651, 0.0694, 0.474], ["O", 0.6441, 0.4839, 0.6392], ["Hf", 0.6128, 0.1358, 0.5273], ["O", 0.2569, 0.898, 0.7693], ["Nb", 0.1121, 0.6648, 0.5404], ["Hf", 0.2878, 0.3327, 0.8435], ["O", 0.5061, 0.4797, 0.9084], ["Hf", 0.8819, 0.7346, 0.7213], ["O", 0.4525, 0.6726, 0.6443], ["O", 0.7661, 0.2324, 0.5095], ["O", 0.7732, 0.8116, 0.4983], ["O", 0.0238, 0.1786, 0.9539], ["O", 0.3277, 0.4351, 0.5752], ["Nb", 0.9847, 0.7851, 0.8967], ["O", 0.9374, 0.1024, 0.882], ["O", 0.07, 0.524, 0.5694], ["O", 0.9965, 0.6923, 0.947], ["O", 0.8288, 0.6419, 0.8784], ["Nb", 0.7948, 0.0508, 0.8441], ["O", 0.1363, 0.2752, 0.8103], ["O", 0.0928, 0.0722, 0.7552], ["Hf", 0.9122, 0.0098, 0.6505], ["O", 0.7761, 0.0748, 0.9581], ["O", 0.2328, 0.5639, 0.6854], ["Hf", 0.5744, 0.5864, 0.6848], ["O", 0.0902, 0.0524, 0.6706], ["Hf", 0.0171, 0.387, 0.6015], ["Nb", 0.2883, 0.6855, 0.6467], ["O", 0.3901, 0.8843, 0.465], ["O", 0.2335, 0.8156, 0.677], ["O", 0.8612, 0.8627, 0.9821], ["O", 0.0273, 0.2446, 0.5649], ["O", 0.72, 0.1736, 0.8781], ["O", 0.8673, 0.3574, 0.8021], ["O", 0.893, 0.3466, 0.9821], ["Nb", 0.6797, 0.1425, 0.7402], ["O", 0.5368, 0.1838, 0.7116], ["O", 0.2681, 0.2956, 0.7182], ["O", 0.2757, 0.488, 0.8707], ["O", 0.2187, 0.6927, 0.5932], ["O", 0.367, 0.3786, 0.9869], ["O", 0.3621, 0.755, 0.8751], ["Hf", 0.0778, 0.441, 0.7006], ["O", 0.5249, 0.9498, 0.9122], ["O", 0.7662, 0.0251, 0.7096], ["O", 0.8972, 0.0985, 0.8008], ["O", 0.7707, 0.2739, 0.7217], ["Hf", 0.6528, 0.5871, 0.9101], ["O", 0.2304, 0.742, 0.5045], ["Nb", 0.393, 0.3824, 0.5286], ["O", 0.5066, 0.078, 0.5742], ["Hf", 0.1366, 0.9234, 0.7174], ["O", 0.9232, 0.3611, 0.8901], ["O", 0.3652, 0.4222, 0.7889], ["O", 0.2847, 0.2957, 0.4935], ["Hf", 0.6531, 0.8975, 0.6851], ["O", 0.9918, 0.7686, 0.551], ["O", 0.7482, 0.5461, 0.9607], ["Hf", 0.8553, 0.2124, 0.927], ["Nb", 0.5088, 0.1265, 0.6301], ["O", 0.8365, 0.3567, 0.5921], ["O", 0.4656, 0.6725, 0.7321], ["O", 0.6997, 0.444, 0.8708], ["Hf", 0.3411, 0.5607, 0.7466], ["O", 0.3886, 0.1543, 0.782], ["O", 0.4617, 0.4545, 0.71], ["O", 0.9947, 0.5569, 0.8263], ["O", 0.6031, 0.7063, 0.8617], ["Hf", 0.7616, 0.362, 0.6526], ["Nb", 0.8645, 0.4653, 0.852], ["Hf", 0.2161, 0.1848, 0.6735], ["O", 0.0623, 0.5867, 0.4874], ["Hf", 0.2494, 0.8404, 0.8315], ["O", 0.7535, 0.5674, 0.7996], ["Hf", 0.8696, 0.1811, 0.5725], ["Nb", 0.1244, 0.0838, 0.9046], ["O", 0.1589, 0.4974, 0.7581], ["O", 0.6665, 0.915, 0.8382], ["O", 0.0513, 0.7815, 0.7593], ["O", 0.6271, 0.6376, 0.4661], ["O", 0.0138, 0.2969, 0.729], ["O", 0.0389, 0.9162, 0.9203], ["O", 0.1006, 0.7499, 0.8547]]}, "structure_after_r2scan": {"lattice_angstrom": [[11.229, 0.0, 0.0], [0.0, 11.229, 0.0], [0.0, 0.0, 31.268]], "sites_fractional": [["Ge", 0.0224, 0.0268, 0.4442], ["Ge", 0.2261, 0.2352, 0.443], ["Ge", 0.9889, 0.4915, 0.4473], ["Ge", 0.2721, 0.7773, 0.4529], ["Ge", 0.4748, 0.9786, 0.4361], ["Ge", 0.7789, 0.2843, 0.456], ["Ge", 0.5245, 0.5272, 0.4462], ["Ge", 0.7252, 0.7416, 0.4481], ["Ge", 0.3648, 0.1257, 0.3983], ["Ge", 0.3692, 0.6273, 0.406], ["Ge", 0.8674, 0.1315, 0.4062], ["Ge", 0.8703, 0.6288, 0.4053], ["Si", 0.1241, 0.3828, 0.4022], ["Si", 0.1305, 0.8781, 0.4051], ["Si", 0.6341, 0.3801, 0.4069], ["Si", 0.6254, 0.8737, 0.3996], ["Si", 0.2448, 0.9966, 0.357], ["Si", 0.2504, 0.5015, 0.3596], ["Si", 0.7501, 0.0021, 0.3596], ["Si", 0.751, 0.5008, 0.3597], ["Ge", 0.999, 0.2525, 0.3595], ["Ge", 0.0025, 0.7523, 0.3609], ["Ge", 0.5057, 0.2548, 0.3606], ["Ge", 0.4979, 0.7476, 0.3583], ["Ge", 0.1264, 0.1236, 0.3142], ["Ge", 0.3736, 0.3764, 0.3142], ["Ge", 0.1264, 0.6236, 0.3142], ["Ge", 0.3736, 0.8764, 0.3142], ["Ge", 0.6264, 0.1236, 0.3142], ["Ge", 0.8736, 0.3764, 0.3142], ["Ge", 0.6264, 0.6236, 0.3142], ["Ge", 0.8736, 0.8764, 0.3142], ["Ge", 0.0014, 0.9986, 0.2683], ["Ge", 0.2486, 0.2514, 0.2683], ["Ge", 0.0014, 0.4986, 0.2683], ["Ge", 0.2486, 0.7514, 0.2683], ["Ge", 0.5014, 0.9986, 0.2683], ["Ge", 0.7486, 0.2514, 0.2683], ["Ge", 0.5014, 0.4986, 0.2683], ["Ge", 0.7486, 0.7514, 0.2683], ["Ge", 0.3736, 0.1236, 0.2235], ["Ge", 0.3736, 0.6236, 0.2235], ["Ge", 0.8736, 0.1236, 0.2235], ["Ge", 0.8736, 0.6236, 0.2235], ["Si", 0.1264, 0.3764, 0.2234], ["Si", 0.1264, 0.8764, 0.2234], ["Si", 0.6264, 0.3764, 0.2234], ["Si", 0.6264, 0.8764, 0.2234], ["Si", 0.2486, 0.9986, 0.1796], ["Si", 0.2486, 0.4986, 0.1796], ["Si", 0.7486, 0.9986, 0.1796], ["Si", 0.7486, 0.4986, 0.1796], ["Ge", 0.0014, 0.2514, 0.1796], ["Ge", 0.0014, 0.7514, 0.1796], ["Ge", 0.5014, 0.2514, 0.1796], ["Ge", 0.5014, 0.7514, 0.1796], ["Ge", 0.1264, 0.1236, 0.1347], ["Ge", 0.3736, 0.3764, 0.1347], ["Ge", 0.1264, 0.6236, 0.1347], ["Ge", 0.3736, 0.8764, 0.1347], ["Ge", 0.6264, 0.1236, 0.1347], ["Ge", 0.8736, 0.3764, 0.1347], ["Ge", 0.6264, 0.6236, 0.1347], ["Ge", 0.8736, 0.8764, 0.1347], ["Ge", 0.0094, 0.9916, 0.0903], ["Ge", 0.2482, 0.2491, 0.088], ["Ge", 0.9985, 0.5032, 0.0887], ["Ge", 0.2465, 0.7513, 0.0886], ["Ge", 0.5012, 0.9987, 0.0872], ["Ge", 0.7501, 0.2464, 0.0891], ["Ge", 0.5089, 0.4961, 0.0888], ["Ge", 0.7473, 0.7497, 0.0865], ["Ge", 0.3623, 0.1113, 0.0421], ["Ge", 0.3791, 0.6244, 0.0474], ["Ge", 0.8794, 0.1129, 0.0483], ["Ge", 0.8481, 0.5952, 0.0426], ["Si", 0.1312, 0.3847, 0.0445], ["Si", 0.1197, 0.8673, 0.0406], ["Si", 0.6263, 0.3649, 0.0426], ["Si", 0.628, 0.883, 0.0393], ["Si", 0.2643, 0.9657, 0.9972], ["Si", 0.2772, 0.4876, 0.0039], ["Si", 0.7807, 0.9847, 0.9988], ["Si", 0.751, 0.4189, 0.9858], ["Ge", 0.9994, 0.2519, 0.0066], ["Ge", 0.9587, 0.7507, 0.0045], ["Ge", 0.4701, 0.2607, 0.0017], ["Ge", 0.4787, 0.7646, 0.9988], ["Nb", 0.3609, 0.0079, 0.7624], ["O", 0.8515, 0.8874, 0.8593], ["O", 0.4696, 0.4742, 0.496], ["Hf", 0.5615, 0.308, 0.8994], ["O", 0.1093, 0.3332, 0.6492], ["O", 0.2664, 0.0416, 0.7122], ["O", 0.9084, 0.4418, 0.6595], ["O", 0.4896, 0.2555, 0.555], ["O", 0.6414, 0.1196, 0.8036], ["O", 0.6069, 0.2243, 0.6326], ["O", 0.4354, 0.277, 0.8588], ["O", 0.7059, 0.5679, 0.7258], ["Nb", 0.4924, 0.8701, 0.8681], ["Nb", 0.0567, 0.6306, 0.7816], ["Nb", 0.0048, 0.2069, 0.7801], ["Nb", 0.7274, 0.4499, 0.7671], ["O", 0.2495, 0.5658, 0.961], ["O", 0.9303, 0.8601, 0.692], ["O", 0.5018, 0.9493, 0.7423], ["Hf", 0.7394, 0.7606, 0.833], ["Hf", 0.4206, 0.3054, 0.7462], ["O", 0.5041, 0.6926, 0.9472], ["O", 0.9447, 0.5843, 0.7311], ["O", 0.1674, 0.9878, 0.8625], ["O", 0.7756, 0.7943, 0.7725], ["O", 0.6627, 0.7579, 0.6907], ["O", 0.4822, 1.0, 0.6557], ["O", 0.2208, 0.6704, 0.7949], ["O", 0.747, 0.0382, 0.5441], ["O", 0.5977, 0.3579, 0.7785], ["O", 0.8465, 0.1778, 0.6379], ["O", 0.3878, 0.9347, 0.8249], ["O", 0.3182, 0.1725, 0.6269], ["Hf", 0.3466, 0.5918, 0.91], ["O", 0.192, 0.2198, 0.8903], ["O", 0.9299, 0.0017, 0.5892], ["O", 0.4894, 0.2263, 0.9473], ["O", 0.7283, 0.945, 0.6406], ["O", 0.9659, 0.9816, 0.4941], ["Hf", 0.8706, 0.9022, 0.5347], ["O", 0.1228, 0.134, 0.4644], ["O", 0.8953, 0.3821, 0.471], ["O", 0.357, 0.8613, 0.9839], ["O", 0.2176, 0.0335, 0.954], ["O", 0.7008, 0.3273, 0.9471], ["O", 0.5501, 0.0747, 0.4719], ["O", 0.6299, 0.4803, 0.6524], ["Hf", 0.5989, 0.1273, 0.5261], ["O", 0.2261, 0.8971, 0.7716], ["Nb", 0.1039, 0.656, 0.5404], ["Hf", 0.2756, 0.3279, 0.8445], ["O", 0.4919, 0.4851, 0.9114], ["Hf", 0.83, 0.7286, 0.7201], ["O", 0.4261, 0.6777, 0.6468], ["O", 0.7374, 0.2422, 0.5098], ["O", 0.7714, 0.808, 0.4958], ["O", 0.0112, 0.1827, 0.9532], ["O", 0.2952, 0.452, 0.5666], ["Nb", 0.9637, 0.798, 0.9014], ["O", 0.9144, 0.1155, 0.877], ["O", 0.0436, 0.5307, 0.576], ["O", 0.9924, 0.7034, 0.9501], ["O", 0.8115, 0.658, 0.8841], ["Nb", 0.7716, 0.0628, 0.8451], ["O", 0.118, 0.275, 0.8129], ["O", 0.0613, 0.0653, 0.7624], ["Hf", 0.8893, 0.0077, 0.6503], ["O", 0.7688, 0.075, 0.9588], ["O", 0.2075, 0.562, 0.6847], ["Hf", 0.5456, 0.6031, 0.689], ["O", 0.0605, 0.0549, 0.675], ["Hf", 0.9927, 0.3853, 0.6018], ["Nb", 0.2619, 0.69, 0.6488], ["O", 0.386, 0.8806, 0.4674], ["O", 0.2004, 0.8155, 0.6802], ["O", 0.8517, 0.8633, 0.9852], ["O", 0.008, 0.2437, 0.5644], ["O", 0.6988, 0.1784, 0.8812], ["O", 0.8543, 0.3767, 0.8032], ["O", 0.8835, 0.3499, 0.9833], ["Nb", 0.6849, 0.1714, 0.7499], ["O", 0.5421, 0.1886, 0.7211], ["O", 0.2708, 0.289, 0.7133], ["O", 0.264, 0.4824, 0.8727], ["O", 0.2009, 0.6973, 0.595], ["O", 0.3667, 0.381, 0.9917], ["O", 0.3446, 0.7526, 0.8754], ["Hf", 0.0525, 0.4427, 0.6992], ["O", 0.4943, 0.9525, 0.9138], ["O", 0.7394, 0.0418, 0.7178], ["O", 0.8493, 0.1297, 0.7944], ["O", 0.7598, 0.3141, 0.7212], ["Hf", 0.6369, 0.5971, 0.9138], ["O", 0.2219, 0.732, 0.504], ["Nb", 0.3825, 0.371, 0.5308], ["O", 0.5103, 0.033, 0.5707], ["Hf", 0.1028, 0.9227, 0.7202], ["O", 0.9078, 0.3692, 0.8915], ["O", 0.3459, 0.4194, 0.7897], ["O", 0.2862, 0.2908, 0.4914], ["Hf", 0.6163, 0.9314, 0.6882], ["O", 0.9873, 0.7656, 0.5479], ["O", 0.7312, 0.5485, 0.9633], ["Hf", 0.8414, 0.2175, 0.9278], ["Nb", 0.479, 0.1262, 0.6177], ["O", 0.8114, 0.3514, 0.5904], ["O", 0.4334, 0.6757, 0.736], ["O", 0.6878, 0.4522, 0.8761], ["Hf", 0.3144, 0.5563, 0.7482], ["O", 0.3614, 0.1628, 0.7838], ["O", 0.4433, 0.4611, 0.7133], ["O", 0.9758, 0.5765, 0.8295], ["O", 0.5858, 0.7147, 0.8645], ["Hf", 0.739, 0.3471, 0.6504], ["Nb", 0.8488, 0.4779, 0.855], ["Hf", 0.1974, 0.1813, 0.6721], ["O", 0.0527, 0.5678, 0.4912], ["Hf", 0.2276, 0.8358, 0.8333], ["O", 0.7381, 0.5755, 0.8086], ["Hf", 0.8528, 0.1768, 0.5711], ["Nb", 0.1183, 0.0838, 0.9081], ["O", 0.133, 0.4941, 0.7566], ["O", 0.6452, 0.924, 0.8419], ["O", 0.025, 0.7846, 0.7618], ["O", 0.6225, 0.6348, 0.4672], ["O", 0.0095, 0.2922, 0.7292], ["O", 0.0122, 0.9355, 0.9238], ["O", 0.0833, 0.7625, 0.8634]]}, "definitions": "The barrier for holes is the channel's valence edge less the insulator's, and that for electrons is the insulator's conduction edge less the channel's. By our own rule, the glass's valence edge passes over one filled level for every 20 anions, which in oxides usually puts it 0.2 to 0.7 eV under the highest, and with nitrogen can put it further. Its conduction edge passes over up to as many empty levels that are spread over fewer than ten atoms.", "run_times": ["r²SCAN and HSE06 on the channel's crystal in our DFT code (8 atoms): 227 s on 16 vCPUs (AMD EPYC).", "melt, quench and vibrations of the glass with PET-MAD, 6 runs (96 atoms): 1,964 to 2,461 s each on 4 vCPUs (AMD EPYC).", "r²SCAN relaxation of the glass in our DFT code, 6 runs (96 atoms): 124 to 821 s each on 16 vCPUs (AMD EPYC).", "levels of the glass in our DFT code, once with HSE06 and twice with dielectric-dependent PBE0, 6 runs (96 atoms): 454 to 756 s each on 16 vCPUs (AMD EPYC, Intel Xeon).", "melt and quench of the insulator on the channel with PET-MAD, 10 runs (216 atoms): 1,114 to 1,412 s each on 16 vCPUs (AMD EPYC).", "r²SCAN relaxation of the stack in our DFT code, 10 runs (216 atoms): 258 to 770 s each on 16 vCPUs (AMD EPYC, Intel Xeon)."]}